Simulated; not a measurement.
{"formula": "MgHgS2", "space_group": "Cm", "property": "elastic stiffness", "method": {"name": "r²SCAN, from the stresses under strains of about 1% with the atoms relaxed, at 0 K", "program": "dft", "known_error": "In our tests of r²SCAN on semiconductors and insulators without moments, the bulk modulus was typically 6% from the measured one (167 crystals), and the shear modulus 4%, mostly too high (57)."}, "notes": ["The constants are the independent ones, in Voigt's notation, with x along a and y in the plane of a and b.", "The first three moduli are a polycrystal's, as Hill's means of Reuss's and Voigt's bounds, and they give the sound speeds and the Debye temperature. The hydrostatic bulk modulus is a single crystal's, in the limit of zero pressure. The minimum conductivity is Cahill's estimate of what vibrations alone would carry in the same solid fully disordered, at high temperature, and isn't the crystal's.", "An elastically stable crystal can still have unstable vibrations.", "The values leave out spin–orbit coupling.", "The remaining notes are on the crystal's structure and ground state.", "The gap in r²SCAN is typically 20 to 30% too narrow, by our tests."], "structure": {"cell": {"a": 15.081, "b": 4.116, "c": 7.058, "beta": 117.5}, "sites": [["Mg", "2a", 0, 0, 0], ["Mg", "2a", 0.255, 0, 0.5928], ["Hg", "2a", 0.5037, 0, 0.4975], ["Hg", "2a", 0.748, 0, 0.0805], ["S", "2a", 0.0712, 0, 0.3911], ["S", "2a", 0.313, 0, 0.3206], ["S", "2a", 0.5568, 0, 0.9], ["S", "2a", 0.8156, 0, 0.8062]], "relaxed_in": "r²SCAN", "starting_structure": "a calculated one from the Alexandria database"}, "values": {"bulk_modulus_GPa": 58.5, "shear_modulus_GPa": 17.1, "young_modulus_GPa": 46.7, "poisson_ratio": 0.37, "elastically_stable": true, "elastic_constants_GPa": {"C11": 85.6, "C12": 44.8, "C13": 47.2, "C22": 83.6, "C23": 48.0, "C33": 78.4, "C44": 16.6, "C55": 19.8, "C66": 14.8, "C15": 7.2, "C25": -1.8, "C35": -0.4, "C46": -0.2}, "density_g_per_cm3": 4.94, "hydrostatic_bulk_modulus_GPa": 58.5, "bulk_modulus_bounds_GPa": [58.5, 58.6], "shear_modulus_bounds_GPa": [16.8, 17.4], "universal_anisotropy_index": 0.19, "bulk_over_shear_modulus": 3.42, "young_moduli_along_x_y_z_GPa": [49.4, 49.1, 43.1], "linear_compressibilities_along_x_y_z_per_TPa": [5.63, 5.46, 6.02], "longitudinal_sound_speed_km_per_s": 4.06, "transverse_sound_speed_km_per_s": 1.86, "mean_sound_speed_km_per_s": 2.1, "debye_temperature_K": 216, "minimum_lattice_thermal_conductivity_W_per_m_K": 0.52}, "ground_state": {"method": "r²SCAN", "program": "dft", "energy_above_hull_meV_per_atom": 36, "magnetic_order": "none"}, "run_times": {"this_property": ["r²SCAN relaxation in a fixed cell for the elastic constants, 9 runs (8 atoms, 96 k-points): from 7 s (1 step) to 19 s (5 steps) on 16 vCPUs (AMD EPYC), summing to 2.0 min."]}}